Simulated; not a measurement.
{"material": "amorphous SiO₂/largely crystalline HfO₂ with an oxide layer of 50% Ca and 50% Pr", "family": "dipole layers between amorphous silica and largely crystalline hafnia", "design": {"dopant": "Pr", "codopant": "Ca", "share": 50}, "added_cations_1e14_per_cm2": {"Ca": 3.63, "Pr": 3.63}, "method": "Learned potentials made this structure. NEP89 quenched the two films, and PET-MAD relaxed them, and then, with every mass set to 25 u, melted the middle of the stack at 5000 K, held it at 3200 K for 4.5 ps, cooled it to 1400 K in 9 ps and then to 100 K, and relaxed it. r²SCAN in our DFT code at 500 eV (PAW, Γ point, dipole correction) then relaxed it for up to 12 steps, towards 0.12 eV/Å. Atoms tagged 0 stayed where the potentials put them, and those tagged 2 moved as one body. The undoped stacks' and crystalline oxides' values were calculated beforehand in our DFT code, with the same PAW files. A threshold shift is the vacuum step of a blank, which is the same stack with a layer of HfO₂, less this stack's. The learned potential is poor for open 4f shells, so it melted La in place of Pr, and only the DFT relaxation tells the two apart. There Pr is trivalent, with its 4f electrons held in the core, so their levels are left out of the gap.", "check_against_measurements": "This method missed its check: for six elements, differences between mean shifts were 0.32 V off, where 0.25 was allowed and predicting no change gives 0.44. That supports a large change's direction, and not its size. The other quantities are unchecked. No measured shift was compared for Ca. No measured shift was compared for Pr.", "limits": "There is no silicon channel, gate metal or fixed charge, and the layer was put at the interface by hand. The potentials have no explicit long-range electrostatics. PET-MAD's energies favour large dipoles more than r²SCAN's do, so it probably exaggerates differences between layers. The slab's free faces can set its gap. The melt's height is fixed by an assumed volume for each oxide, which the added thickness mostly repeats.", "note": "This is one small glass. Its step scatters from glass to glass by 0.6 to 1.2 V, depending on the layer, so only the mean of many is a prediction. A state's shares are as our DFT code divides it among the atoms, and another division would give other shares.", "caution": "Some of these results are doubtful; see the notes after them.", "zero_of_the_shifts": "The blank only adds HfO₂ to HfO₂, which should shift nothing, yet its vacuum step lies 0.26 ± 0.05 V from that of the stack with no layer, for an unknown cause. So the zero of these shifts is unsure by about that much, and those from the blank were mostly more negative than the measured ones.", "threshold_shift_of_all_cells_V": {"mean": -0.807, "standard_error": 0.086, "cells": 125, "mean_from_the_stack_with_no_layer": -0.549}, "r2SCAN": {"vacuum_step_hafnia_less_silica_eV": -1.623, "slab_gap_eV": 3.947, "highest_filled_state_shares": {"Si": 0.04, "O": 0.94, "Hf": 0.0, "Ca": 0.02, "Pr": 0.0}, "lowest_empty_state_shares": {"Si": 0.0, "O": 0.42, "Hf": 0.58, "Ca": 0.0, "Pr": 0.0}, "threshold_shift_V": -0.23, "largest_force_left_eV_per_angstrom": 0.104, "dopants": {"Ca": {"effective_coordination_number": 4.1, "oxygen_bond_angstrom": 2.309, "share_of_its_oxygens_on_Si": 0.5, "share_of_its_oxygens_on_Hf": 0.5}, "Pr": {"effective_coordination_number": 5.45, "oxygen_bond_angstrom": 2.419, "share_of_its_oxygens_on_Si": 0.26, "share_of_its_oxygens_on_Hf": 0.79}}, "Si_O_Si_bridges": 43, "oxygens_on_one_Si": 10, "O_O_bonds": 0}, "structure_from_the_learned_potentials": {"cell_angstrom": [10.5, 10.5, 29.0], "elements": "Si Si Si O O O O O Si O O O O O O O O O Si O Si O O O Si O O O O O Si O Si O O Si Si O Si Si Si O O O Si O O O Si O O Si O Si Si O O O O O O O O Si O O O Si Si O Si Si Hf O O Hf Hf O Hf O O O O O O Hf O Hf O Hf Hf O O Hf Hf O O O O Hf O O Hf O O O O Hf Hf Hf O Hf O O O O O Hf O O O O O Hf O Hf Hf O Hf O O O Hf O Hf O O O O O Hf O O O Ca Ca O O O Ca Ca Pr O O O Pr Pr O Pr O O O", "tags": "101000110010010110110100101010110101100011110110011011010001100101011000122122212221121222221212122211121121112211112121112121221111222221211121111111111111111111", "positions_angstrom": [[6.782, 3.914, 12.652], [5.356, 6.507, 5.865], [5.484, 1.744, 9.23], [4.18, 5.397, 5.704], [1.628, 4.806, 5.632], [1.114, 8.47, 7.799], [4.589, 2.606, 10.232], [7.63, 5.24, 13.09], [8.049, 5.33, 6.077], [6.78, 2.412, 8.53], [2.501, 0.114, 14.777], [6.089, 2.103, 6.013], [2.906, 4.525, 7.928], [8.718, 7.667, 13.454], [0.042, 10.028, 6.0], [9.196, 1.201, 14.569], [5.162, 4.178, 12.37], [6.75, 5.894, 5.272], [2.868, 5.619, 9.138], [0.338, 8.844, 15.904], [1.043, 8.726, 6.207], [5.404, 8.124, 9.777], [2.514, 9.02, 5.648], [9.442, 9.755, 8.333], [0.168, 1.879, 9.457], [4.476, 9.098, 7.551], [2.647, 10.102, 12.072], [7.927, 3.803, 6.585], [0.769, 8.997, 10.374], [8.487, 1.21, 6.782], [0.327, 4.725, 10.368], [0.762, 3.341, 9.661], [0.017, 8.71, 8.957], [1.862, 4.028, 14.227], [3.513, 2.834, 5.991], [4.057, 3.776, 11.207], [9.763, 1.053, 13.095], [0.571, 7.324, 5.546], [4.574, 1.642, 6.364], [4.758, 7.742, 8.385], [7.84, 1.729, 10.815], [0.127, 10.195, 12.706], [6.468, 0.852, 10.318], [8.458, 0.932, 12.08], [0.358, 5.767, 5.985], [1.435, 5.796, 9.878], [0.992, 0.978, 10.503], [5.62, 6.753, 7.448], [9.351, 6.058, 8.511], [3.878, 5.115, 10.319], [9.331, 5.031, 9.77], [4.083, 9.208, 5.97], [7.372, 3.204, 11.311], [7.357, 6.796, 13.608], [9.804, 0.37, 7.204], [9.571, 7.457, 9.26], [4.896, 7.964, 5.246], [0.142, 5.61, 7.606], [4.504, 1.344, 7.969], [9.066, 1.844, 9.764], [2.652, 3.335, 11.852], [0.369, 1.413, 7.909], [4.37, 0.25, 5.546], [1.335, 3.579, 12.805], [9.456, 5.36, 5.25], [0.376, 4.654, 11.982], [3.315, 7.041, 8.551], [1.166, 10.164, 11.422], [3.49, 0.006, 13.457], [8.207, 6.273, 7.397], [3.06, 4.377, 6.305], [7.349, 2.369, 6.994], [4.687, 7.37, 19.298], [9.872, 5.122, 23.698], [6.375, 7.929, 23.753], [8.361, 10.398, 19.461], [1.125, 9.08, 23.322], [9.874, 10.372, 23.699], [8.122, 3.829, 23.327], [1.077, 0.358, 17.886], [1.124, 7.61, 21.932], [1.122, 5.086, 21.74], [2.872, 5.122, 23.694], [0.292, 2.301, 12.852], [9.805, 3.964, 19.369], [2.874, 1.246, 22.224], [4.26, 1.401, 13.333], [8.125, 9.079, 23.327], [6.37, 2.679, 23.754], [6.372, 1.243, 22.229], [1.123, 3.83, 23.322], [8.121, 2.358, 21.94], [8.59, 1.544, 18.19], [2.874, 6.496, 22.224], [8.037, 5.112, 19.66], [4.632, 10.335, 21.741], [6.512, 0.945, 19.863], [2.874, 7.932, 23.749], [4.629, 5.086, 21.742], [4.624, 3.83, 23.324], [1.997, 3.63, 19.034], [8.062, 9.48, 17.646], [1.266, 9.939, 19.718], [8.124, 7.609, 21.938], [2.94, 8.871, 19.367], [10.143, 6.006, 15.453], [8.123, 5.083, 21.744], [0.032, 7.535, 14.331], [2.341, 9.581, 16.425], [0.317, 2.419, 18.612], [4.626, 7.61, 21.936], [9.871, 1.244, 22.226], [1.052, 6.304, 17.923], [0.052, 2.923, 16.756], [1.694, 7.213, 13.447], [6.492, 3.773, 19.608], [8.123, 10.334, 21.744], [6.035, 5.67, 16.683], [6.373, 5.12, 23.701], [4.615, 2.285, 18.672], [9.972, 9.042, 19.477], [4.638, 5.085, 15.362], [1.122, 10.335, 21.74], [6.662, 2.265, 18.086], [9.876, 7.931, 23.75], [4.446, 0.175, 19.363], [4.627, 9.08, 23.324], [1.121, 2.359, 21.933], [1.074, 5.364, 19.608], [10.07, 1.043, 20.108], [6.826, 3.747, 16.695], [9.763, 6.359, 20.096], [6.375, 6.493, 22.228], [4.624, 2.36, 21.934], [9.873, 6.495, 22.226], [6.374, 10.37, 23.703], [2.875, 10.372, 23.692], [6.336, 6.429, 20.151], [2.871, 2.682, 23.748], [4.63, 5.246, 18.244], [4.374, 4.025, 19.666], [2.726, 0.959, 20.153], [9.874, 2.681, 23.751], [7.859, 5.908, 17.863], [8.798, 3.512, 15.279], [5.911, 9.157, 11.528], [3.99, 10.318, 17.395], [6.922, 6.832, 15.213], [5.422, 7.458, 17.45], [1.419, 4.79, 16.231], [9.658, 0.337, 16.46], [9.554, 7.462, 17.658], [2.991, 6.109, 20.122], [5.639, 9.078, 19.44], [4.588, 9.32, 13.644], [4.884, 2.715, 15.046], [5.884, 9.351, 16.272], [6.101, 7.332, 12.782], [3.876, 6.925, 13.887], [6.896, 2.994, 13.957], [6.152, 1.145, 16.504], [3.33, 8.054, 15.846]]}, "structure_after_r2SCAN": {"cell_angstrom": [10.5, 10.5, 29.0], "elements": "Si Si Si O O O O O Si O O O O O O O O O Si O Si O O O Si O O O O O Si O Si O O Si Si O Si Si Si O O O Si O O O Si O O Si O Si Si O O O O O O O O Si O O O Si Si O Si Si Hf O O Hf Hf O Hf O O O O O O Hf O Hf O Hf Hf O O Hf Hf O O O O Hf O O Hf O O O O Hf Hf Hf O Hf O O O O O Hf O O O O O Hf O Hf Hf O Hf O O O Hf O Hf O O O O O Hf O O O Ca Ca O O O Ca Ca Pr O O O Pr Pr O Pr O O O", "tags": "101000110010010110110100101010110101100011110110011011010001100101011000122122212221121222221212122211121121112211112121112121221111222221211121111111111111111111", "positions_angstrom": [[6.655, 3.693, 12.627], [5.356, 6.507, 5.865], [5.491, 1.704, 9.21], [4.18, 5.397, 5.704], [1.628, 4.806, 5.632], [1.114, 8.47, 7.799], [4.564, 2.539, 10.197], [7.477, 4.994, 13.181], [8.049, 5.33, 6.077], [6.78, 2.412, 8.53], [2.517, 0.032, 14.642], [6.089, 2.103, 6.013], [2.906, 4.525, 7.928], [8.458, 7.47, 13.347], [0.042, 10.028, 6.0], [9.107, 1.057, 14.465], [5.06, 4.018, 12.339], [6.75, 5.894, 5.272], [2.854, 5.615, 9.135], [0.051, 8.51, 15.677], [1.043, 8.726, 6.207], [5.423, 8.115, 9.763], [2.514, 9.02, 5.648], [9.442, 9.755, 8.333], [0.178, 1.83, 9.469], [4.476, 9.098, 7.551], [2.625, 9.852, 12.007], [7.927, 3.803, 6.585], [0.758, 8.902, 10.367], [8.487, 1.21, 6.782], [0.311, 4.694, 10.364], [0.744, 3.302, 9.674], [0.017, 8.71, 8.957], [1.816, 3.689, 14.189], [3.513, 2.834, 5.991], [3.977, 3.678, 11.152], [9.682, 0.914, 13.002], [0.571, 7.324, 5.546], [4.574, 1.642, 6.364], [4.758, 7.742, 8.385], [7.811, 1.609, 10.765], [0.102, 10.099, 12.649], [6.451, 0.758, 10.234], [8.381, 0.728, 11.996], [0.358, 5.767, 5.985], [1.421, 5.771, 9.884], [1.03, 0.888, 10.463], [5.62, 6.753, 7.448], [9.351, 6.058, 8.511], [3.834, 5.064, 10.328], [9.324, 5.026, 9.766], [4.083, 9.208, 5.97], [7.334, 3.072, 11.288], [7.117, 6.571, 13.557], [9.804, 0.37, 7.204], [9.556, 7.46, 9.243], [4.896, 7.964, 5.246], [0.142, 5.61, 7.606], [4.504, 1.344, 7.969], [9.076, 1.773, 9.772], [2.571, 3.217, 11.778], [0.369, 1.413, 7.909], [4.37, 0.25, 5.546], [1.247, 3.411, 12.736], [9.456, 5.36, 5.25], [0.344, 4.579, 11.981], [3.315, 7.041, 8.551], [1.156, 10.067, 11.39], [3.504, -0.197, 13.33], [8.207, 6.273, 7.397], [3.06, 4.377, 6.305], [7.349, 2.369, 6.994], [4.246, 6.986, 19.137], [9.44, 4.642, 23.492], [5.943, 7.449, 23.547], [7.93, 9.957, 19.218], [0.693, 8.6, 23.116], [9.442, 9.892, 23.493], [7.691, 3.349, 23.121], [0.694, -0.026, 17.662], [0.692, 7.13, 21.726], [0.69, 4.606, 21.534], [2.44, 4.642, 23.488], [0.145, 2.193, 12.689], [9.393, 3.52, 19.213], [2.442, 0.766, 22.018], [4.302, 1.144, 13.036], [7.694, 8.599, 23.121], [5.939, 2.199, 23.548], [5.941, 0.763, 22.023], [0.691, 3.35, 23.116], [7.689, 1.878, 21.734], [8.149, 1.107, 17.958], [2.442, 6.016, 22.018], [7.655, 4.69, 19.453], [4.2, 9.855, 21.535], [6.108, 0.517, 19.662], [2.443, 7.452, 23.543], [4.197, 4.606, 21.536], [4.192, 3.35, 23.118], [1.581, 3.224, 18.794], [7.638, 9.046, 17.396], [0.86, 9.504, 19.498], [7.692, 7.129, 21.732], [2.534, 8.415, 19.271], [9.881, 5.65, 15.271], [7.691, 4.603, 21.538], [-0.199, 7.175, 14.144], [2.021, 9.364, 16.153], [-0.053, 2.001, 18.436], [4.194, 7.13, 21.73], [9.439, 0.764, 22.02], [0.679, 5.919, 17.768], [-0.298, 2.626, 16.631], [1.462, 6.954, 13.25], [6.11, 3.354, 19.397], [7.691, 9.854, 21.538], [5.676, 5.363, 16.533], [5.941, 4.64, 23.495], [4.205, 1.874, 18.534], [9.574, 8.622, 19.189], [4.42, 4.894, 15.074], [0.69, 9.855, 21.534], [6.229, 1.855, 17.871], [9.445, 7.451, 23.544], [4.052, -0.227, 19.23], [4.195, 8.6, 23.118], [0.689, 1.879, 21.727], [0.654, 4.93, 19.417], [9.641, 0.588, 19.897], [6.367, 3.385, 16.537], [9.34, 5.936, 19.885], [5.943, 6.013, 22.022], [4.192, 1.88, 21.728], [9.441, 6.015, 22.02], [5.942, 9.89, 23.497], [2.443, 9.892, 23.486], [5.892, 5.959, 19.94], [2.44, 2.202, 23.542], [4.211, 4.809, 17.983], [4.023, 3.648, 19.467], [2.276, 0.531, 19.946], [9.442, 2.201, 23.545], [7.529, 5.484, 17.641], [8.496, 3.289, 15.22], [6.012, 9.005, 11.556], [3.576, 9.905, 17.312], [6.64, 6.688, 15.146], [4.978, 7.075, 17.304], [1.141, 4.396, 16.154], [9.231, -0.082, 16.262], [9.185, 7.059, 17.406], [2.584, 5.637, 19.929], [5.246, 8.657, 19.309], [4.561, 9.092, 13.622], [4.622, 2.491, 14.83], [5.448, 8.972, 16.08], [5.894, 7.024, 12.64], [3.672, 6.687, 13.667], [6.713, 2.686, 13.86], [5.669, 0.801, 16.279], [3.061, 7.869, 15.578]]}, "notes_on_the_results": {"known_limit": "Where our DFT code holds a lanthanide's 4f shell in the core, it uses pslibrary's PAW files with an added f projector. That projector was set by agreement with VASP, so a repeat in VASP isn't wholly independent. "}, "run_times": ["melt and quench of 2 cells with the learned potential PET-MAD, 64 runs (162 atoms): 2,072 to 5,404 s each on 4 vCPUs (AMD EPYC, Intel Xeon).", "r²SCAN relaxation in our DFT code, 126 runs (162 atoms): 146 to 1,388 s each on 16 vCPUs (AMD EPYC, Intel Xeon).", "HSE06 single point in our DFT code, 4 runs (162 atoms): 453 to 1,267 s each on 16 vCPUs (AMD EPYC, Intel Xeon)."]}